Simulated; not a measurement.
{"formula": "ZnCo2O4", "space_group": "Fd-3m", "property": "the optical frequencies, with the atoms that move in each", "method": {"name": "lattice dynamics at Γ, starting from the crystal as relaxed in optB86b-vdW", "program": "VASP 6.6.1", "run_in": "optB86b-vdW", "as_run": ["VASP calculated the vibrations at Γ from displacements in optB86b-vdW, for the relaxed crystal."], "in_general": "The harmonic frequencies at the zone centre of the primitive cell are calculated in the ground state's own method and magnetic order, for a metal or an insulator. They leave out the longitudinal shift, anharmonicity and the rest of the zone, so they can't show that a crystal is stable. Against 15 or more crystals' measurements, r²SCAN's and HSE06's highest frequency was typically 2 or 3% off, more if soft. Our DFT code gives the force constants, or VASP the forces on displaced atoms, from which our own scripts take them. The scripts impose the crystal's symmetry and the acoustic sum rule, and find the modes."}, "notes": ["VASP calculated the vibrations at Γ from displacements in optB86b-vdW, for the relaxed crystal."], "structure": {"origin_choice": 2, "cell": {"a": 8.094}, "sites": [["Zn", "8a", 0.125, 0.125, 0.125], ["Co", "16d", 0.5, 0.5, 0.5], ["O", "32e", 0.2645, 0.2645, 0.2645]], "relaxed_in": "optB86b-vdW", "starting_structure": "a calculated one from the Materials Project"}, "values": {"lowest_optical_vibration_at_Γ_in_cm⁻¹": 175, "highest_vibration_at_Γ_without_the_longitudinal_shift_in_cm⁻¹": 695}, "notes_on_the_results": {"notes": ["Optical vibrations at Γ in cm⁻¹, each with the element that has the largest share of its kinetic energy: 175 (×3, 94% Zn), 195 (×3, 64% Zn), 234 (×3, 76% Co), 364 (×2, 96% Co), 380 (×3, 84% Co), 441 (×3, 100% O), 467 (×2, 100% O), 469 (100% Co), 508 (×3, 97% O), 511 (×3, 76% O), 516 (×2, 96% O), 571 (×3, 68% O), 602 (×3, 98% O), 634 (×3, 87% O), 671 (100% O), 695 (100% O). In a polar crystal these are the transverse frequencies.", "Each element's frequency in cm⁻¹, if one of its atoms moved in every primitive cell, all in step, with the other atoms held, as a root mean square over sites and directions: Zn 208, Co 371 and O 528. The root mean square of all the frequencies at Γ, with the three acoustic ones as zero, is 452 cm⁻¹."]}, "run_times": {"this_calculation": ["VASP, optB86b-vdW forces in one displaced cell for Γ phonons, 4 runs (14 atoms, 6×6×6 k-mesh): 2.8 to 5.1 min each on 16 vCPUs, summing to 16 min."]}}